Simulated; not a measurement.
{"formula": "RhPd4Pt15", "space_group": "P4/mmm", "property": "plasma frequency and Fermi velocity", "method": {"name": "r²SCAN", "program": "The DFT code and BoltzTraP2 26.3.1", "known_error": "In our tests on 28 metals, its plasma frequencies missed the measured ones by 13% in the median and were mostly too high, most of all in the magnets Fe and FeSn, at 1.7 and 2.6 times the measured."}, "notes": ["These are the figures of the magnetic order that is given, and can change much with that order.", "The remaining notes are on the crystal's structure and ground state.", "The magnetic orders were compared without spin–orbit coupling, which is strong on Rh, and can change which is lowest.", "r²SCAN can give a metal moments that are too large, or that the real one lacks, and can choose the wrong order."], "caution": "Some of these results are doubtful; see the notes after them.", "values": {"plasma_frequency_eV": null, "rms_fermi_velocity_1e5_m_per_s": null, "resistivity_times_mean_free_path_1e-16_ohm_m2": null, "spin_polarisation_of_current_percent": null}, "structure": {"cell": {"a": 3.924, "c": 19.674}, "sites": [["Rh", "1a", 0, 0, 0], ["Pd", "2g", 0, 0, 0.1992], ["Pd", "2g", 0, 0, 0.4], ["Pt", "1c", 0.5, 0.5, 0], ["Pt", "2e", 0, 0.5, 0.5], ["Pt", "2h", 0.5, 0.5, 0.1995], ["Pt", "2h", 0.5, 0.5, 0.3999], ["Pt", "4i", 0, 0.5, 0.0986], ["Pt", "4i", 0, 0.5, 0.2999]], "relaxed_in": "r²SCAN", "starting_structure": "a calculated one from the Alexandria database"}, "ground_state": {"method": "r²SCAN", "program": "dft", "energy_above_hull_meV_per_atom": 3, "magnetic_order": "ferromagnetic"}, "notes_on_the_results": {"notes": ["The sums over the Fermi surface are at 300 K, without spin–orbit coupling. The plasma frequency is Drude's, unscreened. All electrons are taken to have one mean free path λ, which isn't calculated. Correlations that make electrons heavier are left out. The figures below failed a check, so they are only a guide, and aren't given as values.", "The plasma frequency is 6.04 eV in the ab plane and 5.62 along c, with a root mean square of 5.90. The root-mean-square velocity is 3.64 × 10⁵ m/s.", "The resistivity times λ is 5.75 × 10⁻¹⁶ Ω m² in the ab plane and 7.22 along c, with a harmonic mean of 6.17.", "The mean plasma frequency is 4.33 eV for the majority spin and 4.01 eV for the minority spin, which add in squares. In these sums the two spins have 0.67 and 0.85 states per eV and atom, with root-mean-square velocities of 4.04 and 3.30 × 10⁵ m/s. With one relaxation time, the current's spin polarisation is 8%, in favour of the majority spin.", "These figures aren't quite converged: between the two densest k-meshes that gave a result, the lowest, the middle and the highest plasma frequency differ by 0.27, 0.24 and 0.24 eV, and their root mean square by 4%.", "These figures fail our check of the slopes at some points, where the interpolated ones are about 7% too shallow.", "The remaining notes are on the crystal's structure and ground state.", "Spin–orbit coupling takes the ground state's largest spin moment from 1.19 to 0.75 μB."]}, "run_times": {"this_property": ["r²SCAN single point with band energies, 152 runs (20 atoms, 784 k-points, spin-polarised): from 79 s (bands at 166 k-points) to 4.6 min (bands at 224 k-points) on 16 vCPUs (Intel Xeon), summing to 7.5 h.", "BoltzTraP2, band interpolation and Boltzmann transport, 6 runs (20 atoms): from 13 s (51 bands, 44 irreducible k-points) to 2.3 min (54 bands, 3,125 irreducible k-points) on 4 vCPUs, summing to 4.1 min.", "BoltzTraP2, band interpolation and Boltzmann transport (20 atoms, 54 bands, 8,330 irreducible k-points): 6.8 min on 32 vCPUs (Intel Xeon).", "Together these used 123 vCPU-hours."]}}